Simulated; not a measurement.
{"formula": "MoRuP", "space_group": "Pnma", "property": "Raman spectrum", "method": {"name": "harmonic modes at Γ, from force constants by displacements in r²SCAN", "program": "The DFT code, with our own scripts for the modes and their symmetries", "known_error": "In our tests on 8 metals, half of 23 measured Raman lines were met within 2.1%, but three were 13 to 15% off."}, "notes": ["Only a few kinds of bond are examined in naming a mode's motion, so it may also stretch others.", "The lines' areas aren't calculated.", "Scattering by magnons is left out.", "The k-points can move a metal's low modes far: in our tests a denser mesh raised one by half in one metal, and made a large imaginary one real in another.", "The remaining notes are on the crystal's structure and ground state.", "The measured crystal that matches it was made under high pressure, and may be only metastable at normal pressure.", "r²SCAN can give a metal moments that are too large, or that the real one lacks, and can choose the wrong order."], "caution": "Some of these results are doubtful; see the notes after them.", "structure": {"cell": {"a": 6.105, "b": 3.818, "c": 6.945}, "sites": [["Mo", "4c", 0.0264, 0.25, 0.1676], ["Ru", "4c", 0.1419, 0.25, 0.5673], ["P", "4c", 0.2605, 0.25, 0.8818]], "relaxed_in": "r²SCAN", "starting_structure": "a measured one from the Crystallography Open Database"}, "values": {"lines_allowed_by_symmetry": 18, "strongest_line_cm-1": null, "strongest_line_percent_of_area": null, "strongest_line_efficiency_1e-9_per_cm_per_sr": null, "total_efficiency_1e-9_per_cm_per_sr": null, "lines": [{"frequency_cm-1": 143, "symmetry": "B2g", "kinetic_energy_and_motion": "Mo 83%"}, {"frequency_cm-1": 156, "symmetry": "B1g", "kinetic_energy_and_motion": "Mo 87%"}, {"frequency_cm-1": 159, "symmetry": "B2g", "kinetic_energy_and_motion": "Ru 54%, Mo 43%"}, {"frequency_cm-1": 168, "symmetry": "Ag", "kinetic_energy_and_motion": "Ru 62%, Mo 21%, P 17%"}, {"frequency_cm-1": 168, "symmetry": "B3g", "kinetic_energy_and_motion": "Mo 99%"}, {"frequency_cm-1": 182, "symmetry": "Ag", "kinetic_energy_and_motion": "Mo 67%, Ru 30%"}, {"frequency_cm-1": 196, "symmetry": "Ag", "kinetic_energy_and_motion": "Mo 77%, Ru 15%"}, {"frequency_cm-1": 208, "symmetry": "B1g", "kinetic_energy_and_motion": "Ru 65%, P 27%"}, {"frequency_cm-1": 210, "symmetry": "B3g", "kinetic_energy_and_motion": "Ru 77%, P 22%"}, {"frequency_cm-1": 213, "symmetry": "B2g", "kinetic_energy_and_motion": "Mo 57%, Ru 42%"}, {"frequency_cm-1": 232, "symmetry": "Ag", "kinetic_energy_and_motion": "Ru 70%, Mo 18%"}, {"frequency_cm-1": 244, "symmetry": "B2g", "kinetic_energy_and_motion": "Ru 73%, P 20%"}, {"frequency_cm-1": 342, "symmetry": "Ag", "kinetic_energy_and_motion": "P 78%; stretches Mo–P"}, {"frequency_cm-1": 343, "symmetry": "B2g", "kinetic_energy_and_motion": "P 71%, Ru 23%; stretches Mo–P"}, {"frequency_cm-1": 353, "symmetry": "B3g", "kinetic_energy_and_motion": "P 77%, Ru 23%; stretches Ru–P and Mo–P"}, {"frequency_cm-1": 358, "symmetry": "B1g", "kinetic_energy_and_motion": "P 73%, Ru 22%; stretches Mo–P and Ru–P"}, {"frequency_cm-1": 410, "symmetry": "Ag", "kinetic_energy_and_motion": "P 83%, Ru 15%; stretches Ru–P"}, {"frequency_cm-1": 442, "symmetry": "B2g", "kinetic_energy_and_motion": "P 94%; stretches Ru–P"}], "optical_modes_by_where_symmetry_allows_them": {"Raman": "6Ag + 3B1g + 6B2g + 3B3g", "infrared": "5B1u + 2B2u + 5B3u", "neither Raman nor infrared": "3Au"}}, "ground_state": {"method": "r²SCAN", "program": "dft", "energy_above_hull_meV_per_atom": 0, "magnetic_order": "antiferromagnetic"}, "notes_on_the_results": {"notes": ["In r²SCAN the crystal has no gap, so any laser would be in resonance.", "A separate calculation of its harmonic spectrum, by frozen waves, found no imaginary mode at its own wavevectors.", "The remaining notes are on the crystal's structure and ground state.", "Learned potentials relaxed some other structures of this formula and put them higher, and DFT didn't calculate them, so one may still be lower."]}, "run_times": {"this_property": ["r²SCAN finite-difference Γ-point phonons with their ground state (12 atoms, 540 k-points, spin-polarised): 29 min on 16 vCPUs (Intel Xeon)."]}}